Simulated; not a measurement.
{"formula": "Zr4AuAs", "space_group": "P4/mcc", "property": "optical response and colour of a metal", "method": {"name": "r²SCAN", "program": "dft", "known_error": "In our tests on 21 metals, its reflectance near 633 nm missed the measured one by 4 percentage points in the median, but by 19 to 28 in copper, TiN and AuAl₂, and in an earlier test by 38 in VN."}, "notes": ["The spectrum is that of independent particles, without local fields or spin–orbit coupling. The free electrons' damping isn't calculated, but taken as 0.1 eV. The transitions between bands are smeared by 0.1 eV, and their lifetimes, which would smooth peaks and dips, are left out.", "A reflectance is a flat surface's at normal incidence, and the colour is that of its mirror reflection in daylight. They and ε are means over polarisations. The film is free-standing and has that mean ε, and the sunlight is AM1.5G. The sphere is far smaller than the wavelength, and a value for a range is a mean over photon energy.", "The lowest plasmon is taken as the first energy at which ε₁ rises through zero with an ε₂ under 2, or under 5 if that zero is sharp. The strongest peak of energy loss can lie far higher. Over 8 eV ε₁ often grazes zero, so the plasmon can be many eV wide, and another zero could have counted. Its energy hasn't been tested against measurement."], "structure": {"cell": {"a": 6.661, "c": 5.545}, "sites": [["Zr", "8m", 0.1584, 0.3495, 0], ["Au", "2a", 0, 0, 0.25], ["As", "2c", 0.5, 0.5, 0.25]], "relaxed_in": "r²SCAN", "starting_structure": "a calculated one from the Alexandria database"}, "values": {"unscreened_plasma_energy_of_free_electrons_eV": 3.21, "least_unscreened_plasma_energy_over_polarisations_eV": 2.63, "polarisation_of_plasmon_and_onset": "along c", "lowest_plasmon_eV": 15.92, "interband_onset_eV": null, "reflectance_percent": {"450 nm": 52, "550 nm": 59, "633 nm": 60, "650 nm": 59}, "permittivity_at_633_nm": {"ε1": -1.6, "ε2": 25}, "interband_ε2": {"0.5 eV": 65, "0.75 eV": 64, "1 eV": 43, "1.25 eV": 32, "1.5 eV": 25, "2 eV": 24, "3 eV": 11, "5 eV": 8.1}, "plasmonic_quality_−ε1/ε2_at_633_nm": 0.07, "colour_CIELAB": {"L*": 81, "a*": -1, "b*": 7, "C*": 7}, "sunlight_absorbed_by_an_opaque_piece_percent": 40, "daylight_through_a_10_nm_film_percent": 22, "width_of_hyperbolic_range_eV": 0.0, "absorption_of_a_small_sphere_in_water_um2_per_um3": {"400 to 700 nm": 17, "700 to 1350 nm": 4.7}, "mean_interband_ε2_from_800_to_2500_nm": 44}, "ground_state": {"method": "r²SCAN", "program": "dft", "energy_above_hull_meV_per_atom": 61, "magnetic_order": "none"}, "notes_on_the_results": {"notes": ["The free electrons' plasma energy is 3.21 eV (2.6 across c and 4.1 along c). The plasmon is given for light polarised along c, where the crystal conducts best. That polarisation's ε₁ first rises through zero at 4.10 eV, but with an ε₂ of 9.0 that is too damped to count as a plasmon. The lowest zero that is sharp, or has little loss, is the plasmon at 15.92 eV.", "For light polarised along c, the ε₂ of the transitions between bands is already over 1 at 0.3 eV, the lowest energy that is looked at, so no onset is given. A clear window, in which it stays under 1 just above the plasmon, is looked for only where the plasmon lies under 5 eV.", "At 633 nm, by axis, ε is 2.7 + 27i across c and −10 + 19i along c. Depending on the polarisation, it reflects 57% across c and 65% along c, a contrast of 8 points.", "The absorption of a small sphere of it in water has no strong, clear peak between 0.5 and 5 eV, but rises to 58 μm² per μm³ by 5 eV. The sphere's plasmon needs ε₁ near −3.5 and a small ε₂.", "From 5.11 eV to 6.07 eV, ε₁ is negative for one polarisation and positive for another, and that is the widest of several such stretches. But to count as hyperbolic it has to be larger in size than ε₂ in both, and no such range is 0.05 eV wide. Within that stretch it comes nearest at 5.60 eV, where ε is 1.9 + 8.0i across c and −3.0 + 8.3i along c."]}, "run_times": {"this_property": ["r²SCAN single point with independent-particle optics (12 atoms, 250 k-points, 195 bands, k·p interpolation between the k-points): 84 s on 4 vCPUs (AMD EPYC)."]}}